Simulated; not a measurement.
{"formula": "Ba2ZnTeO6", "space_group": "R-3m", "property": "Seebeck coefficient against doping and temperature", "of": {"carriers": "holes"}, "method": {"name": "Boltzmann equation at a constant relaxation time, on r²SCAN's bands with spin–orbit coupling", "program": "The DFT code and BoltzTraP2 26.3.1", "known_error": "In our only tests with gaps over 1 eV in r²SCAN, on three oxides and TiCoSb, whose gaps reach 2.2 eV, it fell short of all 14 measured coefficients, typically by a third. Our checks add no k-points between the lines that a note describes, so a value can occasionally be off by several times what they show, above all where many bands cross near an edge, as in a supercell."}, "notes": ["Each mass is that of one parabolic band with as many holes and the same conductivity or Seebeck coefficient.", "The values without an axis are for grains of all orientations side by side.", "While one sign of carrier conducts, the coefficient depends on how the relaxation time changes with energy, and not on its length. The second set of values has scattering in proportion to the density of states, which in doped crystals missed measurements by more, nearly always falling short, and sometimes had the wrong sign.", "Doping only moves the Fermi level in the static crystal's bands, which is crude at 10²¹ per cm³. Phonon drag and polarons are left out, and whether the crystal can be so doped or so heated isn't calculated.", "The remaining notes are on the crystal's structure and ground state.", "The gap in r²SCAN is typically 20 to 30% too narrow, by our tests."], "caution": "Some of these results are doubtful; see the notes after them.", "structure": {"cell": {"a": 5.835, "c": 28.715}, "sites": [["Ba", "6c", 0, 0, 0.1276], ["Ba", "6c", 0, 0, 0.2812], ["Zn", "6c", 0, 0, 0.4032], ["Te", "3a", 0, 0, 0], ["Te", "3b", 0, 0, 0.5], ["O", "18h", 0.1531, 0.8469, 0.4598], ["O", "18h", 0.1553, 0.8447, 0.0391]], "relaxed_in": "r²SCAN", "starting_structure": "a calculated one from the Materials Cloud three-dimensional crystals database, as copied in the data set Massive Atomic Diversity"}, "values": {"net_doping_per_cm3": [1e+18, 1e+19, 1e+20, 1e+21], "seebeck_coefficient_microvolt_per_K": {"300 K": [725, 527, 329, 136], "600 K": [779, 581, 382, 183], "900 K": [811, 612, 414, 215]}, "seebeck_coefficient_with_scattering_by_density_of_states_microvolt_per_K": {"300 K": [683, 485, 288, 108], "600 K": [759, 561, 363, 169], "900 K": [795, 597, 398, 201]}, "seebeck_coefficient_by_axis_microvolt_per_K": {"a": {"300 K": [731, 533, 335, 143], "600 K": [786, 588, 389, 191], "900 K": [816, 618, 420, 221]}, "c": {"300 K": [708, 509, 312, 115], "600 K": [753, 555, 356, 154], "900 K": [787, 588, 390, 191]}}, "conductivity_over_relaxation_time_1e18_per_ohm_m_s": {"300 K": [0.012, 0.12, 1.2, 11], "600 K": [0.0084, 0.084, 0.83, 7.5], "900 K": [0.0063, 0.063, 0.62, 5.7]}, "conductivity_over_relaxation_time_by_axis_1e18_per_ohm_m_s": {"a": {"300 K": [0.013, 0.13, 1.3, 12], "600 K": [0.0098, 0.098, 0.97, 9.0], "900 K": [0.0076, 0.076, 0.75, 7.1]}, "c": {"300 K": [0.0092, 0.092, 0.91, 7.5], "600 K": [0.0054, 0.054, 0.53, 4.5], "900 K": [0.0036, 0.036, 0.36, 3.1]}}, "fermi_level_below_the_valence_band_top_eV": {"300 K": [-0.16, -0.1, -0.04, 0.03], "600 K": [-0.37, -0.26, -0.14, 0.0], "900 K": [-0.61, -0.43, -0.25, -0.06]}, "conductivity_mass_in_electron_masses": {"300 K": [2.4, 2.4, 2.4, 2.7], "600 K": [3.4, 3.4, 3.4, 3.8], "900 K": [4.5, 4.5, 4.5, 4.9]}, "seebeck_mass_in_electron_masses": {"300 K": [6.0, 6.0, 6.0, 5.3], "600 K": [4.6, 4.6, 4.5, 4.1], "900 K": [3.9, 3.9, 3.9, 3.6]}, "highest_power_factor_over_relaxation_time_1e10_W_per_m_K2_s": {"300 K": 21, "600 K": 25, "900 K": 27}, "doping_at_that_power_factor_per_cm3": {"300 K": 6e+20, "600 K": 9e+20, "900 K": 1e+21}, "seebeck_coefficient_at_that_power_factor_microvolt_per_K": {"300 K": 180, "600 K": 193, "900 K": 215}, "gap_of_these_bands_eV": 2.78}, "ground_state": {"method": "r²SCAN", "program": "dft", "energy_above_hull_meV_per_atom": 0, "magnetic_order": "none"}, "notes_on_the_results": {"notes": ["The bands have a gap of 2.78 eV, against a gap of 2.77 eV without spin–orbit coupling.", "Within 0.3 eV of their top, the valence bands have maxima at the zone-boundary point k = (0, 0.5, 1) (3 valleys), at Γ (one valley, 0.06 eV lower), at Γ (one valley, 0.11 eV lower), at the zone-boundary point k = (0, 0, 1.5) (one valley, 0.23 eV lower) and further off at other points. Here k is in the reciprocal axes of the conventional cell. Valleys with a barrier of under 15 meV between them count as one. Where two bands cross, the interpolation can make the crossing look like a valley.", "The sums count the calculated bands' states within 1.2 eV of the band edges, with BoltzTraP2's limit on the Fermi function's argument (fd._FD_XMAX) set to 60. For the second set, our script finds the mean squared velocity at each energy in bins of 0.005 meV, on up to eight randomly shifted k-meshes.", "BoltzTraP2 interpolated the bands from 303 k-points that symmetry leaves distinct, and misses further points near the edges by about 1 meV. The crystal's lattice planes lie up to 9.6 Å apart, so each k-point near a band edge was put on a line of 16 across the zone, at right angles to those planes. As a check, the sums were repeated with lines of half as many, and with a Fourier series that is smoother from one line to the next, each time with other random shifts. That changes the given tables of Seebeck coefficients and conductivities by 1% or less, with a coefficient's size taken as at least 86 μV/K and at most 500.", "The highest power factor is sought among the dopings of 10¹⁷ to 10²¹ per cm³ that give the coefficient the carriers' own sign, and leave the Fermi level within 0.5 eV of the gap. At 900 K it is still rising at one of those limits."]}, "run_times": {"this_property": ["r²SCAN+SOC single point with band energies, 3 runs (20 atoms, 32 k-points): from 14 s (bands at 16 k-points) to 44 s (bands at 94 k-points) on 16 vCPUs (AMD EPYC), summing to 76 s.", "r²SCAN+SOC single point with band energies (20 atoms, 32 k-points, bands at 207 k-points): 3.4 min on 16 vCPUs (Intel Xeon).", "BoltzTraP2, band interpolation and Boltzmann transport, 3 runs (20 atoms, 15 bands): from 22 s to 22 s (both of those: 303 irreducible k-points) on 4 vCPUs (AMD EPYC), summing to 66 s.", "BoltzTraP2, band interpolation and search for valleys (20 atoms, 15 bands, 102 irreducible k-points): 3 s on 4 vCPUs (AMD EPYC).", "Together these used 78 vCPU-minutes."]}}